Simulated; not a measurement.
{"formula": "NiAsTe", "space_group": "Pmn2_1", "property": "relaxed structure and formation energy", "method": {"name": "r²SCAN", "program": "dft", "known_error": "On compounds other than oxides and halides in our tests, it missed measured formation enthalpies by 0.06 eV per atom and volumes by 1.6% on average. Its competing phases and elements may have used any of our builds. Put on one zero, their energies agreed within 0.13 meV per atom in nine of ten, but about one magnetic run in fifty ended in another state."}, "notes": ["The values with spin–orbit coupling rest on a further run, with no atom moved. All the others leave it out.", "The hull is built from a list of measured and predicted phases of these elements, in the same method. Most of those were relaxed by a learned potential and then loosely by DFT, which in a few left the potential's cell as it was.", "In our tests the cohesive energies of 22 transition metals missed by 0.4 eV per atom on average, and a compound carries its elements' errors in proportion.", "The states at the Fermi level are averaged over about 0.1 eV."], "structure": {"cell": {"a": 3.812, "b": 5.038, "c": 6.072}, "sites": [["As", "2a", 0, 0.0283, 0], ["Ni", "2a", 0, 0.2256, 0.3624], ["Te", "2a", 0, 0.46, 0.7362]], "relaxed_in": "r²SCAN", "before_relaxation": {"source": "a guess, made by putting other elements into a known structure and scaling its cell", "space_group": "Pmn2_1", "cell": {"a": 3.774, "b": 5.138, "c": 6.072}, "sites": [["As", "2a", 0, 0.019, 0], ["Ni", "2a", 0, 0.2727, 0.3591], ["Te", "2a", 0, 0.4717, 0.7198]]}}, "values": {"formation_energy_eV_per_atom": -0.195, "energy_above_hull_meV_per_atom": 57, "cohesive_energy_eV_per_atom": 3.46, "band_gap_eV": 0.0, "states_at_fermi_level_per_eV_per_atom": 0.56, "unenhanced_sommerfeld_coefficient_mJ_per_K2_per_mol_of_atoms": 1.32, "density_g_per_cm3": 7.44, "volume_Å3_per_atom": 19.44, "magnetic_order": "none", "formation_energy_with_spin_orbit_eV_per_atom": -0.191, "band_gap_with_spin_orbit_eV": 0.0, "states_at_fermi_level_with_spin_orbit_per_eV_per_atom": 0.56, "dimensions_of_bonding": 3, "is_polar": true, "nearest_neighbours_Å": {"Ni–As": 2.41, "Ni–Te": 2.56}, "neighbours": {"As": "3 Ni (1 at 2.41 and 2 at 2.44 Å) and 1 Te at 2.70 Å", "Ni": "3 As (1 at 2.41 and 2 at 2.44 Å) and 3 Te (1 at 2.56 and 2 at 2.59 Å) [NiAs₃Te₃ octahedron, angles 81 to 103°]", "Te": "3 Ni (1 at 2.56 and 2 at 2.59 Å) and 1 As at 2.70 Å"}, "shortest_distances_of_other_pairs_Å": {"Ni–Ni": 3.81}, "lowest_mixture_of_other_formulas": [{"formula": "NiAs2", "space_group": "Pnnm", "share_of_atoms": 0.5, "formation_energy_eV_per_atom": -0.28, "structure_is_from": "the Materials Project"}, {"formula": "NiTe2", "space_group": "P-3m1", "share_of_atoms": 0.5, "formation_energy_eV_per_atom": -0.225, "structure_is_from": "the Materials Project"}], "energy_above_that_mixture_meV_per_atom": 57}, "notes_on_the_results": {"notes": ["DFT reaches this structure both by itself and after a learned potential has taken the relaxation's first steps. No distortion of lower symmetry was looked for, except any that an order of spins or orbitals brings, so the crystal may be unstable against one.", "Through its 3 As, Ni shares corners with 6 Ni (Ni–As–Ni 103 to 122°). That count leaves out Te.", "The formation energy is relative to ferromagnetic fcc Ni, black As (not its usual form) and trigonal Te.", "Another structure of this formula, one built by analogy with a form of FeAsTe, in space group P2_1/c, lies 10 meV per atom below the crystal. That structure has a formation energy of −0.205 eV per atom and 19.5 Å³ per atom, and is listed with 12 atoms in its primitive cell. On its own mesh of k-points, that structure's gap is zero in r²SCAN.", "No lower state came from starting with parallel or opposed spins. The first, coarse run had moments, which died in the relaxation."]}, "run_times": {"relaxation_and_ground_state": ["The learned potential PET-OMat, first guess at the structure, which DFT may not use (6 atoms): 11 s on 4 vCPUs (AMD EPYC).", "r²SCAN single point, 13 runs: from 11 s (6 atoms, 72 k-points, spin-polarised) to 42 s (12 atoms, 150 k-points, spin-polarised, light settings) on 4 vCPUs, summing to 5.1 min.", "r²SCAN single point, 2 runs (12 atoms, spin-polarised, light settings): 9 s (144 k-points) and 11 s (160 k-points) on 16 vCPUs (AMD EPYC).", "r²SCAN relaxation, 2 runs (6 atoms, 320 k-points, spin-polarised, 6 steps): 19 to 20 s each on 16 vCPUs (AMD EPYC).", "r²SCAN relaxation, 2 runs (6 atoms, 120 k-points, spin-polarised, 6 steps): 59 to 61 s each on 4 vCPUs (Intel Xeon).", "r²SCAN single point with band energies (6 atoms, 400 k-points, bands at 315 k-points): 15 s on 16 vCPUs (AMD EPYC).", "r²SCAN single point with density of states (6 atoms, 192 k-points, 1,536-point k-mesh for the density of states): 31 s on 4 vCPUs (Intel Xeon).", "r²SCAN+SOC single point with density of states (6 atoms, 192 k-points, 1,536-point k-mesh for the density of states): 34 s on 16 vCPUs (AMD EPYC).", "Together these used 60 vCPU-minutes."]}}